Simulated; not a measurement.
{"formula": "CaIn2F8", "space_group": "C2/m", "property": "electric field gradients and quadrupole couplings", "method": {"name": "r²SCAN", "program": "dft", "known_error": "In our tests on 74 crystals, 83 quadrupole couplings of various elements lay typically 10% from the measured ones, and within 25% four times in five, though small ones can be far off."}, "notes": ["The gradients are for atoms at rest. Vzz is the tensor's principal value of largest size. A coupling is the size of eQVzz/h, for the isotope's tabulated quadrupole moment Q (Stone, IAEA, INDC(NDS)-0833, 2021). A site's number counts its element's sites in the structure's order.", "Spin–orbit coupling is left out, which can move the gradients at and beside In. In our tests it moved some heavy elements' by next to nothing, and Bi's in Bi₂Se₃ by over half.", "The remaining notes are on the crystal's structure and ground state.", "The gap of a halide in r²SCAN is typically 25 to 35% too narrow, by our tests."], "caution": "Some of these results are doubtful; see the notes after them.", "structure": {"cell": {"a": 6.583, "b": 9.733, "c": 4.075, "beta": 102.3}, "sites": [["Ca", "2a", 0, 0, 0], ["In", "4h", 0, 0.3213, 0.5], ["F", "4g", 0, 0.2434, 0], ["F", "4i", 0.3771, 0, 0.202], ["F", "8j", 0.1911, 0.1337, 0.5791]], "relaxed_in": "r²SCAN", "starting_structure": "a calculated one from the Alexandria database"}, "values": {"sites": {"Ca": {"Vzz_1e21_V_per_m2": 2.46, "asymmetry": 0.55, "isotope": "43Ca", "quadrupole_coupling_size_MHz": 2.43, "highest_NQR_line_MHz": 0.504}, "In": {"Vzz_1e21_V_per_m2": 4.75, "asymmetry": 0.01, "Vzz_axis": "at 43° to its shortest bond (to F)", "isotope": "115In", "quadrupole_coupling_size_MHz": 88.7, "highest_NQR_line_MHz": 14.8}, "F1": {"Vzz_1e21_V_per_m2": 7.86, "asymmetry": 0.75}, "F2": {"Vzz_1e21_V_per_m2": -8.82, "asymmetry": 0.5}, "F3": {"Vzz_1e21_V_per_m2": -5.22, "asymmetry": 0.95}}}, "ground_state": {"method": "r²SCAN", "program": "dft", "energy_above_hull_meV_per_atom": 31, "magnetic_order": "none"}, "notes_on_the_results": {"notes": ["By Löwdin's projections, In's p orbital along the axis of Vzz holds 0.32 electrons, and the two across it 0.34 each on average. These counts move charge from anions to cations, so they compare only between sites with like neighbours, and to about 0.03 electron. In our tests an imbalance of under 0.2 electron followed the gradient poorly.", "Where the asymmetry is near 1, Vzz's sign and axis say little."]}, "run_times": {"this_property": ["r²SCAN single point with electric field gradients (11 atoms, 324 k-points): 10 s on 4 vCPUs (AMD EPYC).", "r²SCAN single point (11 atoms, 324 k-points): 37 s on 4 vCPUs (Intel Xeon).", "Together these used 3.1 vCPU-minutes."]}}